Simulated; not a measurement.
{"step": "CH2CC* → CHCC* + H*", "face": "HfN(100)", "about": "Part of a network of reactions for the thermal atomic layer deposition of HfN on itself. The slab was cut from the crystal at rev-vdW-DF2's lattice (a = 4.529 Å), and is 6.9 Å thick, with its lowest 50% of atoms held and Hf and N outermost. In rev-vdW-DF2 it had the lowest surface energy of 6 endings with the film's own formula, of 6 low-index faces that aren't polar, each in its smallest cell. In rev-vdW-DF2's tests of this slab with Cl, CO and an adatom, a finer k-mesh than the energies' moved an energy of adsorption by up to 0.02 eV (1.1%), a wider cell (where the site was the same) by 0.01 eV (0.6%), and more held layers by 0.07 eV (3.0%), where the percentages are of those energies' mean size. Its low work function can bring the program's warning of density in the vacuum, but 7.5 Å more vacuum moved the energies of NH₃, NH₂ and Br by at most 0.001 eV (0.1% of their binding). Vibrations are taken on a rigid slab, so by the reduced mass the stretch of a bond to one of its N, other than H's, can be a quarter or more too low.", "method": "Plane-wave PAW DFT in our DFT code. rev-vdW-DF2 made the structures and vibrations, from starts that learned potentials proposed, and r²SCAN+rVV10, optB88-vdW and RPBE are single points on those structures. optB88-vdW is close kin to rev-vdW-DF2, so their agreement shows little, and RPBE has no dispersion, so it binds large fragments too weakly. A star marks what is adsorbed. Each fragment is alone in its cell on a clean face, where a film that grows is crowded and rough. Energies are electronic, with no zero-point energy unless they say so. The slab is Hf40N40, with its lowest 40 atoms held, in a cell of 1.03 nm² by 22.5 Å, with a dipole correction. Its k-mesh is 2×2 shifted for structures and 3×3 for energies, which are extrapolated from a Gaussian smearing of 0.2 eV. Each energy had a search for lower electronic states. rev-vdW-DF2's also tested for a magnet, and the other methods have spin only where it found one. Wavenumbers are with the slab held still, so by the reduced mass the stretch of a bond to one of its atoms is too low, by up to about half where that atom is much the lighter. Reactants and products are each at their lowest found, and apart, from runs that aren't among those timed here. Atoms count as bonded within 1.22 times the sum of their covalent radii plus 0.1 Å, and hollows of different stacking aren't told apart.", "search": "The learned potential PET-MAD began 18 scans and 40 guesses with the bonds half made, and refined the lowest, which it also tried at 24 other places. Another learned potential climbed from 32 copies of the lowest tops. DFT tried 3 of the lowest paths, and a lower one may exist. Moves between sites and conformers are taken to be faster than the step. One calculator jumped between all these structures, which is the likely cause of any warning on its trajectory's energy.", "known_errors": ["Against 15 barriers of small molecules on Ru, Rh, Ir and NiAl, derived from measurements (three are those of functionals that match molecular beams, one of them RPBE), the mean absolute error was 0.41 eV (46% of the mean size) in rev-vdW-DF2, 0.50 (55%) in r²SCAN+rVV10, 0.35 (39%) in optB88-vdW and 0.16 (18%) in RPBE. On average rev-vdW-DF2 put the 7 from the gas 0.56 eV (77%) too low, the 5 splittings on the surface 0.29 eV (31%) too low and the 3 recombinations 0.28 eV (22%) too high. In rev-vdW-DF2, 29 differences between them of over 0.2 eV (0.87 on average) were 58% off, and 86% had the right sign. So rev-vdW-DF2 missed our pass mark (0.2 eV and 25%, with differences under 50% off and 85% right in sign). RPBE met it. Trends between faces are barely tested. No measured case had a halogen, a precursor or a large ligand, or was on Mo or a silicide.", "A random 162 steps were searched again on PET-MAD alone, about three times as hard and from another seed. In rev-vdW-DF2 its top was over 0.1 eV lower (about 14% of a typical barrier) in 24, and that much higher in 11. Only 10 of the lower ones were converged saddles that lead to the products, and those were at most 0.5 eV lower.", "As a test of the program alone, VASP made r²SCAN+rVV10 single points on the same structures for 1099 steps of smaller fragments without spin. Its barriers differed from our DFT code's by a mean 0.004 eV (0.6% of their mean size), and by at most 0.03."], "outcome": "The top is a saddle that was converged on DFT's forces, with a negative curvature along its mode. DFT relaxations from its two sides gave the structures before and after it. Those could stop at 0.05 eV/Å, so either may be a shelf and no true minimum.", "top_above_the_reactants_eV": {"rev-vdW-DF2": 1.3, "r²SCAN+rVV10": 1.27, "optB88-vdW": 1.25, "RPBE": 1.44, "range": "0.19 eV, 14% of their mean size (0.05 eV without RPBE)"}, "reaction_energy_eV": {"rev-vdW-DF2": 0.4, "r²SCAN+rVV10": 0.14, "optB88-vdW": 0.28, "RPBE": 0.44, "range": "0.30 eV, 95% of their mean size (0.26 eV without RPBE)", "signs": "agree"}, "rates": {"about": "By transition-state theory, at kT/h over the highest in free energy of the top and the two sides, with no tunnelling, diffusion or count of equivalent paths. Where two fragments meet, a constant is per site, and is to be multiplied by both coverages. The adsorbate's atoms vibrate harmonically on a rigid slab, with imaginary modes and those under 50 cm⁻¹ raised to that, which understates the entropy of what is loosely bound.", "°C": [200, 300, 400], "forward": {"rev-vdW-DF2_zero_point_change_to_the_top_eV": -0.17, "rev-vdW-DF2_prefactor_over_the_top_at_300_°C_per_s": "7.5e+12", "log10_rate_constant_per_s": {"rev-vdW-DF2": [0.8, 3.0, 4.5], "r²SCAN+rVV10": [1.1, 3.2, 4.7], "optB88-vdW": [1.4, 3.4, 4.9], "RPBE": [-0.7, 1.7, 3.5], "range": [2.1, 1.7, 1.4], "range_without_RPBE": [0.6, 0.4, 0.4]}}, "backward": {"rev-vdW-DF2_zero_point_change_to_the_top_eV": -0.02, "rev-vdW-DF2_prefactor_over_the_top_at_300_°C_per_s": "1.3e+13", "log10_rate_constant_per_s": {"rev-vdW-DF2": [3.8, 5.4, 6.6], "r²SCAN+rVV10": [1.3, 3.4, 4.9], "optB88-vdW": [3.0, 4.8, 6.1], "RPBE": [2.6, 4.5, 5.8], "range": [2.5, 2.0, 1.7], "range_without_RPBE": [2.5, 2.0, 1.7]}}}, "in_rev-vdW-DF2": {"apart": {"CH2CC*": "C to 2 Hf; C to 1 Hf (×2)", "CHCC*": "C to 2 Hf (×2); C to 1 Hf", "H*": "H to 1 Hf"}, "along_the_path": {"before": {"eV_against_the_top_on_the_structures_mesh": -1.27, "parting_C3–H5_Å": 1.1, "bonded": "C to 2 Hf; C to 1 Hf (×2)"}, "top": {"eV_against_the_top_on_the_structures_mesh": 0.0, "parting_C3–H5_Å": 1.76, "bonded": "C to 2 Hf (×2); C to 1 Hf; H to 1 Hf"}, "after": {"eV_against_the_top_on_the_structures_mesh": -0.61, "parting_C3–H5_Å": 3.65, "bonded": "C to 1 Hf (×2); C to 2 Hf; H to 1 Hf"}}, "at_the_top": {"bonds_to_the_slab_Å": {"C1–Hf(s)": [2.19, 2.77], "C2–Hf(s)": [2.44], "C3–Hf(s)": [2.28, 2.76], "H5–Hf(s)": [1.96]}, "own_bonds_Å": {"C1–C2": 1.28, "C2–C3": 1.37, "C3–H4": 1.09}, "bader_charge_e": -1.63, "bader_charges_e": {"C1": -0.48, "C2": -0.46, "C3": -0.38, "H4": 0.05, "H5": -0.37}, "work_function_eV": {"clean": 2.87, "with_it": 3.72}, "d_band_centre_of_the_bonded_atoms_when_clean_eV": 1.44, "largest_move_of_a_slab_atom_Å": 0.38, "wavenumbers_cm-1": "850i 136 144 212 392 410 419 534 569 767 984 1144 1396 1800 3097", "structure_Å": "C1 0.00 0.00 2.01; C2 0.93 0.78 2.39; C3 1.82 1.80 2.15; H4 2.53 2.22 2.86; H5 0.92 3.30 2.04; Hf(s) 2.04 0.60 0.23; Hf(s) -0.91 -0.47 0.07; Hf(s) 1.16 3.53 0.11"}}, "run_times": ["a search for a fragment's poses with the learned potential PET-MAD (85 atoms): 541 s on 16 vCPUs (Intel Xeon).", "a search for a step's saddles with the learned potential PET-MAD (85 atoms): 668 s on 16 vCPUs (Intel Xeon).", "rev-vdW-DF2 search for a saddle and its ends in our DFT code, with the learned potential PET-MAD choosing the steps (85 atoms): 1,085 s on 16 vCPUs (AMD EPYC).", "rev-vdW-DF2 relaxation of a slab in our DFT code (80 atoms): 41 s on 16 vCPUs (AMD EPYC).", "rev-vdW-DF2 single point on a slab in our DFT code, with a search for lower electronic states, 3 runs (80 to 85 atoms): 29 to 457 s each on 16 vCPUs (AMD EPYC).", "r²SCAN+rVV10 single point on a slab in our DFT code, with a search for lower electronic states, 2 runs (80 to 85 atoms): 179 to 399 s each on 16 vCPUs (AMD EPYC, Intel Xeon).", "optB88-vdW single point on a slab in our DFT code, with a search for lower electronic states, 2 runs (80 to 85 atoms): 100 to 164 s each on 16 vCPUs (AMD EPYC, Intel Xeon).", "RPBE single point on a slab in our DFT code, with a search for lower electronic states, 2 runs (80 to 85 atoms): 45 to 51 s each on 16 vCPUs (AMD EPYC).", "searches for saddles and their ends with a learned potential, and not DFT (85 atoms): 21 s on one shared H100.", "rev-vdW-DF2 force constants of an adsorbate by finite differences in our DFT code (85 atoms): 662 s on 16 vCPUs (AMD EPYC)."]}